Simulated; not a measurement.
{"formula": "SrS", "space_group": "Fm-3m", "property": "the optical frequencies, with the atoms that move in each", "method": {"name": "lattice dynamics at Γ, starting from the crystal as relaxed in vdW-DF3-opt2", "program": "VASP 6.6.1", "run_in": "vdW-DF3-opt2", "as_run": ["VASP calculated the vibrations at Γ from displacements in vdW-DF3-opt2, for the relaxed crystal."], "in_general": "The harmonic frequencies at the zone centre of the primitive cell are calculated in the ground state's own method and magnetic order, for a metal or an insulator. They leave out the longitudinal shift, anharmonicity and the rest of the zone, so they can't show that a crystal is stable. Against 15 or more crystals' measurements, r²SCAN's and HSE06's highest frequency was typically 2 or 3% off, more if soft. Our DFT code gives the force constants, or VASP the forces on displaced atoms, from which our own scripts take them. The scripts impose the crystal's symmetry and the acoustic sum rule, and find the modes."}, "notes": ["VASP calculated the vibrations at Γ from displacements in vdW-DF3-opt2, for the relaxed crystal."], "structure": {"cell": {"a": 5.993}, "sites": [["Sr", "4a", 0, 0, 0], ["S", "4b", 0.5, 0.5, 0.5]], "relaxed_in": "vdW-DF3-opt2", "starting_structure": "a measured one from the Crystallography Open Database"}, "values": {"lowest_optical_vibration_at_Γ_in_cm⁻¹": 189, "highest_vibration_at_Γ_without_the_longitudinal_shift_in_cm⁻¹": 189}, "notes_on_the_results": {"notes": ["Optical vibrations at Γ in cm⁻¹: 189 (×3). Its kinetic energy is 73% S and 27% Sr. In a polar crystal these are the transverse frequencies.", "Each element's frequency in cm⁻¹, if one of its atoms moved in every primitive cell, all in step, with the other atoms held, as a root mean square over sites and directions: Sr 98 and S 161. The root mean square of all the frequencies at Γ, with the three acoustic ones as zero, is 133 cm⁻¹."]}, "run_times": {"this_calculation": ["VASP, vdW-DF3-opt2 forces in one displaced cell for Γ phonons, 2 runs (2 atoms, 7×7×7 k-mesh): 28 to 38 s each on 16 vCPUs."]}}